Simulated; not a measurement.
{"formula": "Sr4GeTeBr2", "space_group": "P2/m", "property": "Bader charges", "method": {"name": "r²SCAN+rVV10, with Bader's analysis of the density", "program": "our DFT code", "known_error": "In our tests on over 100 crystals, our DFT code's and VASP's mean charges of an element differed by 0.01 e in the median, and by about 0.3 e at most, in perchlorates, where our DFT code's match a calculation with all the electrons."}, "notes": ["A Bader charge is not an oxidation state: in a salt it's usually smaller, and in an alloy it also counts how the atoms share the space.", "Our own script averages the atoms' charges, and gives any maximum of the density on a bond between two like atoms of a non-metal or metalloid to those atoms.", "The values leave out spin–orbit coupling."], "caution": "The crystal's structure or ground state is in some doubt; see the notes after the results.", "structure": {"cell": {"a": 7.811, "b": 4.662, "c": 8.161, "beta": 110.23}, "sites": [["Sr", "2m", 0.2263, 0, 0.7666], ["Sr", "2n", 0.2211, 0.5, 0.2223], ["Ge", "1a", 0, 0, 0], ["Te", "1f", 0, 0.5, 0.5], ["Br", "1e", 0.5, 0.5, 0], ["Br", "1g", 0.5, 0, 0.5]], "relaxed_in": "r²SCAN+rVV10", "starting_structure": "a calculated one from the Alexandria database"}, "values": {"mean_charges_e": {"Sr": 1.43, "Ge": -2.37, "Te": -1.5, "Br": -0.92}, "mean_basin_volumes_Å3": {"Sr": 21.8, "Ge": 50.6, "Te": 52.7, "Br": 44.3}}, "ground_state": {"method": "r²SCAN+rVV10", "program": "our DFT code", "energy_above_hull_meV_per_atom": 36, "magnetic_order": "none"}, "notes_on_the_results": {"notes": ["The remaining notes are on the crystal's structure and ground state.", "In r²SCAN+rVV10, a gap as narrow as this crystal's is often half the real one, or less."]}, "run_times": {"this_property": ["Our DFT code, r²SCAN+rVV10 single point with Bader charges (8 atoms, 140 k-points): 41 s on 4 vCPUs (Intel Xeon)."]}}